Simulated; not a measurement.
{"property": "structure and energy of a dislocation's core", "host": "Ta", "host_structure": "bcc", "dislocation": "1/2⟨111⟩ 71° mixed dislocation", "burgers_vector": "1/2⟨111⟩, 2.84 Å long", "line": "⟨111⟩", "glide_plane": "{110}", "series": "The 1/2⟨111⟩ 71° mixed dislocation by host and by form, and the dislocations of Ta.", "cell": "A periodic cell of 203 atoms, 2.8 Å long along the line, has two straight dislocations of opposite sign. Each lies 23 Å from the nearest other, and the cell was strained to cancel its mean normal stresses across the line, which leaves shear stresses of up to 0.1 GPa.", "method": "Plane-wave PAW DFT, at 0 K, with no vibrations or spin–orbit coupling. Every run has a cutoff of 330 eV (the middle of its fade, and below the program's default for many elements), with the DFT code's larger frozen core for Ta, and Gaussian smearing of 0.25 eV. PBEsol relaxed the structures, at its own lattice. The values in r²SCAN and RPBE are single points on those, scaled to each one's own volume. Each supercell's energy follows the DFT code's search for lower electronic states, magnetic ones included. Forces are under 0.005 eV/Å on a 1×1×6 k-mesh that is shifted by a quarter step. The final energies are on nine shifted meshes, of 1×1×14 in PBEsol, r²SCAN and RPBE. Their mean stands for one with 3×3 points across the line, and twice as many along it as each has.", "search": "Classical potentials, fitted to other crystals of this sort or to this one, relaxed 60 starts from elasticity, some after heating. DFT relaxed 2 of their lowest results. Only neutral cells of this period were tried.", "definition": "Energies are for each Å of one dislocation, as the mean of the two. The excess is over the same atoms in the perfect crystal, and depends on this cell. The core's energy is that less the array's anisotropic elastic energy, such that a lone dipole of width d along x has 2 E_core + 2 K ln(d/b). So it depends on the choice of b as the core's radius. The excess volume is the cell's over the crystal's for the same atoms, at the crystal's length along the line. It includes the change that would cancel the final meshes' mean normal stresses across the line, by linear elasticity.", "known_errors": "Three cores were compared with electron micrographs, within a check that failed on semiconductors. r²SCAN makes Al's Lomer core compact, as seen. In PBEsol, Ti's prismatic edge is 7% too narrow, and the partials of Al's 60° dislocation are 24% too far apart (18–36% by other fits, with 30% allowed). Energies, bond lengths and all other cores, including every bcc one, are unchecked. In 24 cores of bcc metals, a cell with about a third fewer atoms changed the core's energy by 0.02 eV/Å (4%) on average. Those tests of size had coarser k-meshes. The structure and its widths are from the relaxation's coarse mesh. In 58 tests of r²SCAN, PBEsol and RPBE on small cells, these settings gave forces within 0.5% of those at 600 eV with the default cores.", "excess_energy_eV_per_ang": {"PBEsol": 1.085, "r²SCAN": 1.076, "RPBE": 1.037}, "agreement": "They span 0.048 eV/Å, or 5% of their mean size.", "in_PBEsol": {"core_energy_eV_per_ang": 0.333, "elastic_energy_eV_per_ang": 0.753, "prefactor_K_eV_per_ang": 0.403, "excess_volume_ang3_per_ang": 1.3, "crystal": {"lattice_ang": {"a": 3.282}, "stiffness_GPa": {"C11": 284, "C12": 166, "C44": 74}}}, "structure_in_PBEsol": {"about": "z is along the line, and y normal to {110}. The atoms nearest to a core are given as element, x, y and z in Å from its middle, and Löwdin charge in e (less the cell's mean).", "cell_ang": [[38.87, 0.0, -0.47], [1.39, 32.55, 0.49], [0.0, 0.0, 2.84]], "one of the two cores": {"atoms_unlike_the_crystal's_by_common_neighbour_analysis_in_2.84_ang_of_line": {"other": 4}, "least_and_greatest_Voronoi_volume_percent_over_the_crystal's": [-4.3, 9.7], "x_ang_at_which_the_edge_component's_slip_reaches_10_25_50_75_and_90_percent": [-7.5, -3.6, -0.1, 3.3, 7.0], "atoms": ["Ta -1.07 -0.56 1.73 -0.04", "Ta 1.31 -0.55 2.78 -0.04", "Ta -1.30 1.92 0.25 0.04", "Ta 1.69 1.92 1.45 0.03", "Ta 0.14 -2.96 0.82 -0.02", "Ta -3.51 -0.41 0.84 -0.02", "Ta -2.42 -2.89 2.75 0.00", "Ta 3.77 -0.35 0.78 -0.02", "Ta 2.70 -2.85 1.73 0.00", "Ta 0.18 4.19 2.26 0.01", "Ta -4.23 2.03 2.04 0.02", "Ta -2.64 4.21 1.21 0.01", "Ta 4.60 2.06 2.46 0.01", "Ta 3.00 4.23 0.46 0.01", "Ta -1.16 -5.26 1.78 0.00"]}}, "run_times": ["PBEsol relaxations of a clean dipole's atoms and cell, in the DFT code, 2 runs (203 atoms): 61 to 71 s each on one H100.", "PBEsol single point of a clean dipole, with a search for lower electronic states, in the DFT code, 8 runs (203 atoms): 42 to 49 s each on one H100.", "PBEsol single point of a clean dipole, with a search for lower electronic states, in the DFT code (203 atoms): 600 s on 60 vCPUs (AMD EPYC).", "r²SCAN single point of a clean dipole, with a search for lower electronic states, in the DFT code, 8 runs (203 atoms): 67 to 79 s each on one H100.", "r²SCAN single point of a clean dipole, with a search for lower electronic states, in the DFT code (203 atoms): 1,098 s on 60 vCPUs (AMD EPYC).", "RPBE single point of a clean dipole, with a search for lower electronic states, in the DFT code, 5 runs (203 atoms): 583 to 1,109 s each on 60 vCPUs (AMD EPYC).", "RPBE single point of a clean dipole, with a search for lower electronic states, in the DFT code, 4 runs (203 atoms): 43 to 45 s each on one H100."]}